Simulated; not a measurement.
{"formula": "Y2Au15In2", "space_group": "R-3m", "property": "relaxed structure and formation energy", "method": {"name": "r²SCAN", "program": "dft", "known_error": "On alloys and other crystals with few anions or none in our tests, it missed measured formation enthalpies by 0.05 eV per atom and volumes by 1.5% on average. Its competing phases and elements may have used any of our builds. Put on one zero, their energies agreed within 0.13 meV per atom in nine of ten, but about one magnetic run in fifty ended in another state."}, "notes": ["The values with spin–orbit coupling rest on a further run, with no atom moved. All the others leave it out.", "The hull is built from a list of measured and predicted phases of these elements, in the same method. Most of those were relaxed by a learned potential and then loosely by DFT, which in a few left the potential's cell as it was.", "In our tests the cohesive energies of 22 transition metals missed by 0.4 eV per atom on average, and a compound carries its elements' errors in proportion.", "The states at the Fermi level are averaged over about 0.1 eV.", "A label such as Au1 counts that element's sites, in the structure's order.", "The formation energy is relative to hcp Y (ferromagnetic in r²SCAN, unlike the real metal; the moments lower that metal by about 40 meV per Y atom), fcc Au and tetragonal In.", "Our list of phases has no other structure of this formula, so none was compared."], "caution": "Some of these results are doubtful; see the notes after them.", "structure": {"cell": {"a": 9.363, "c": 14.981}, "sites": [["Y", "6c", 0, 0, 0.3428], ["Au", "9d", 0.5, 0, 0.5], ["Au", "18f", 0.2987, 0, 0], ["Au", "18h", 0.1796, 0.8204, 0.2011], ["In", "6c", 0, 0, 0.103]], "relaxed_in": "r²SCAN", "before_relaxation": {"source": "a guess, made by putting other elements into a known structure and scaling its cell", "space_group": "R-3m", "cell": {"a": 9.626, "c": 14.17}, "sites": [["Y", "6c", 0, 0, 0.3524], ["Au", "9d", 0.5, 0, 0.5], ["Au", "18f", 0.2905, 0, 0], ["Au", "18h", 0.1636, 0.8364, 0.1803], ["In", "6c", 0, 0, 0.1029]]}}, "values": {"formation_energy_eV_per_atom": -0.29, "energy_above_hull_meV_per_atom": 99, "cohesive_energy_eV_per_atom": 3.68, "band_gap_eV": 0.0, "states_at_fermi_level_per_eV_per_atom": 0.34, "unenhanced_sommerfeld_coefficient_mJ_per_K2_per_mol_of_atoms": 0.79, "density_g_per_cm3": 14.72, "volume_Å3_per_atom": 19.96, "magnetic_order": "none", "formation_energy_with_spin_orbit_eV_per_atom": -0.299, "band_gap_with_spin_orbit_eV": 0.0, "states_at_fermi_level_with_spin_orbit_per_eV_per_atom": 0.33, "dimensions_of_bonding": 3, "is_polar": false, "nearest_neighbours_Å": {"Au–Au": 2.7, "Au–In": 2.87, "Y–Au": 3.1}, "neighbours": {"Y": "12 Au (3 at 3.10, 6 at 3.30 and 3 at 3.60 Å) and 1 In at 3.59 Å", "Au1": "8 Au (4 at 2.86 and 4 at 2.88 Å) and 2 In at 2.87 Å", "Au2": "8 Au (6 at 2.74 to 2.88 and 2 at 3.36 Å), 2 In at 3.19 Å and 2 Y at 3.30 Å", "Au3": "8 Au (6 at 2.70 to 2.86 and 2 at 3.36 Å), 2 Y at 3.10 and 3.60 Å and 1 In at 3.26 Å", "In": "12 Au (3 at 2.87, 6 at 3.19 and 3 at 3.26 Å), 1 In at 3.09 Å and 1 Y at 3.59 Å"}, "lowest_mixture_of_other_formulas": [{"formula": "YAu6", "space_group": "P4_2/ncm", "share_of_atoms": 0.737, "formation_energy_eV_per_atom": -0.448, "structure_is_by_analogy": true}, {"formula": "AuIn", "space_group": "Cmcm", "share_of_atoms": 0.165, "formation_energy_eV_per_atom": -0.28, "structure_is_from": "our own calculations"}, {"formula": "Au10In3", "space_group": "P6_3/m", "share_of_atoms": 0.098, "formation_energy_eV_per_atom": -0.131, "structure_is_from": "the Materials Project"}], "energy_above_that_mixture_meV_per_atom": 99}, "notes_on_the_results": {"notes": ["DFT reaches this structure both by itself and after a learned potential has taken the relaxation's first steps. No distortion of lower symmetry was looked for, except any that an order of spins or orbitals brings, so the crystal may be unstable against one.", "The crystal's relaxation moved far from the starting structure.", "No lower state came from starting with parallel spins."]}, "run_times": {"relaxation_and_ground_state": ["The learned potential PET-MAD, first guess at the structure, which DFT may not use (19 atoms): 15 s on 4 vCPUs (Intel Xeon).", "r²SCAN single point, 3 runs (19 atoms): from 18 s (108 k-points, light settings) to 30 s (32 k-points, spin-polarised) on 4 vCPUs (Intel Xeon), summing to 73 s.", "r²SCAN single point, 3 runs (19 atoms): from 16 s (108 k-points, spin-polarised, light settings) to 26 s (7×7×7 k-mesh) on 16 vCPUs (Intel Xeon), summing to 60 s.", "r²SCAN relaxation, 3 runs (19 atoms, 6 steps): from 16 s (50 k-points) to 28 s (5×5×5 k-mesh) on 16 vCPUs (Intel Xeon), summing to 70 s.", "r²SCAN single point with band energies (19 atoms, 175 k-points, bands at 101 k-points): 40 s on 16 vCPUs (Intel Xeon).", "r²SCAN single point with density of states (19 atoms, 50 k-points, 400-point k-mesh for the density of states): 19 s on 16 vCPUs (Intel Xeon).", "r²SCAN+SOC single point with density of states (19 atoms, 50 k-points, 400-point k-mesh for the density of states): 62 s on 16 vCPUs (Intel Xeon).", "Together these used 73 vCPU-minutes."]}}